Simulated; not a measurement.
{"formula": "La2PdAu3Si4", "space_group": "P-4m2", "property": "Bader charges", "method": {"name": "r²SCAN, with Bader's analysis of the density", "program": "our DFT code", "known_error": "In our tests on over 100 crystals, our DFT code's and VASP's mean charges of an element differed by 0.01 e in the median, and by about 0.3 e at most, in perchlorates, where our DFT code's match a calculation with all the electrons."}, "notes": ["Sites are numbered by element in the order of the structure's list, and are given only where an element's atoms differ by 0.05 e or more.", "A Bader charge is not an oxidation state: in a salt it's usually smaller, and in an alloy it also counts how the atoms share the space.", "Our own script averages the atoms' charges, and gives any maximum of the density on a bond between two like atoms of a non-metal or metalloid to those atoms.", "Electrons between the atoms, as in an electride, count as an atom's unless the density has a maximum there.", "The values leave out spin–orbit coupling."], "values": {"mean_charges_e": {"La": 1.62, "Pd": -0.73, "Au": -1.3, "Si": 0.35}, "charges_of_unlike_sites_e": {"Au1": -1.07, "Au2": -1.41, "Si1": 0.42, "Si2": 0.43, "Si3": 0.27}, "mean_basin_volumes_Å3": {"La": 21.2, "Pd": 19.8, "Au": 23.6, "Si": 15.2}}, "structure": {"cell": {"a": 4.382, "c": 10.095}, "sites": [["La", "2g", 0, 0.5, 0.2503], ["Pd", "1a", 0, 0, 0], ["Au", "1b", 0.5, 0.5, 0], ["Au", "2g", 0, 0.5, 0.624], ["Si", "1c", 0.5, 0.5, 0.5], ["Si", "1d", 0, 0, 0.5], ["Si", "2g", 0, 0.5, 0.8735]], "relaxed_in": "r²SCAN", "starting_structure": "a calculated one from the Alexandria database"}, "ground_state": {"method": "r²SCAN", "program": "our DFT code", "energy_above_hull_meV_per_atom": 36, "magnetic_order": "none"}, "run_times": {"this_property": ["Our DFT code, r²SCAN single point with Bader charges (10 atoms, 486 k-points): 34 s on 4 vCPUs (AMD EPYC)."]}}